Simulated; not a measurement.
{"formula": "Bi2MgTiO6", "space_group": "P2_1/c", "property": "orbital make-up of the electronic states", "method": {"name": "r²SCAN, with Löwdin's projections of the states", "program": "our DFT code", "known_error": "In our tests on 61 crystals, our DFT code and VASP agreed within 0.05 eV on a centre and 1 point on a share nine times in ten, but another choice of orbitals often changes a share by 10 to 60% of itself, and typically moves a centre by 0.1 eV, or by 0.3 for an early metal's d and 0.7 for a metal's p."}, "notes": ["Our DFT code projects the states on free atoms' orbitals, made orthogonal by Löwdin's method, and our own script averages over energy, so counts and shares are approximate.", "A shell's centre is the mean energy of the middle 80% of its filled states, over all its element's atoms, and its marks are the means around their 10% and 90% points. Its count includes its share of the bonds, so a formally empty shell has one too.", "What a shell has below the lowest energy that is counted, as in the 2s bands of N, O and F, is left out, so its count can be short.", "Energies are from the valence-band top, and states are counted down to −12 eV, or −17 for Bi 6s. A shell may have gaps between its marks, so its centre is a mean and needn't be a level. Weight in a distant band can pull a mark far out, and the centre too.", "The shares of the highest filled and the lowest empty state are means over any states that are degenerate with them. Those within 0.3 eV can differ, since a flatter band nearby can outweigh that state.", "The rest of the states lies in shells that aren't named, such as most elements' outer s, or in no orbital, as between the atoms. Most metals' empty p shells aren't projected on, so their neighbours' counts and shares take in part of that weight.", "These states are calculated without spin–orbit coupling, which would split Bi 6p.", "The remaining notes are on the crystal's structure and ground state.", "With spin–orbit coupling a gap in r²SCAN is usually too narrow, so it needn't be nearer the real one than the gap without."], "values": {"filled_shells": {"Bi 6s": {"electrons_per_atom": 1.8, "centre_eV": -8.39, "lower_mark_eV": -10.1, "upper_mark_eV": -0.7}, "Bi 6p": {"electrons_per_atom": 1.3, "centre_eV": -4.15, "lower_mark_eV": -5.4, "upper_mark_eV": -2.2}, "Ti 3d": {"electrons_per_atom": 1.9, "centre_eV": -3.67, "lower_mark_eV": -5.5, "upper_mark_eV": -1.5}, "O 2p": {"electrons_per_atom": 5.1, "centre_eV": -2.84, "lower_mark_eV": -5.0, "upper_mark_eV": -1.1}}, "shares_within_0.3_eV_of_the_valence_band_top_percent": {"O 2p": 78, "Bi 6s": 16, "Ti 3d": 2, "Bi 6p": 1, "the rest": 2}, "shares_within_0.3_eV_of_the_conduction_band_bottom_percent": {"Ti 3d": 72, "Bi 6p": 16, "O 2p": 8, "the rest": 3}, "shares_of_the_highest_filled_state_percent": {"O 2p": 79, "Bi 6s": 16, "Ti 3d": 3, "Bi 6p": 1, "the rest": 2}, "shares_of_the_lowest_empty_state_percent": {"Ti 3d": 66, "Bi 6p": 25, "O 2p": 5, "the rest": 4}}, "structure": {"cell": {"a": 5.44, "b": 5.672, "c": 9.497, "beta": 124.65}, "sites": [["Bi", "4e", 0.2407, 0.0471, 0.7487], ["Mg", "2a", 0, 0, 0], ["Ti", "2d", 0.5, 0, 0.5], ["O", "4e", 0.1567, 0.1891, 0.4544], ["O", "4e", 0.2662, 0.7078, 0.4509], ["O", "4e", 0.3543, 0.0293, 0.2566]], "relaxed_in": "r²SCAN", "starting_structure": "a calculated one from the Alexandria database"}, "ground_state": {"method": "r²SCAN", "program": "our DFT code", "energy_above_hull_meV_per_atom": 33, "magnetic_order": "none"}, "notes_on_the_results": {"notes": ["The remaining notes are on the crystal's structure and ground state.", "Another structure of this formula, one from the Materials Project in space group R3, lies 19 meV per atom below the crystal.", "Without spin–orbit coupling, a wide gap in r²SCAN of an oxide of Bi is typically within about 10% of the measured edge of absorption."]}, "run_times": {"this_property": ["Our DFT code, r²SCAN single point with density of states (20 atoms, 100 k-points, 700-point k-mesh for the density of states): 36 s on 16 vCPUs (AMD EPYC)."]}}